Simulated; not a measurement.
{"title": "On SnF₄(001), one Sn atom takes 1 tfac in exchange for the surface's halide", "sort": "ligand exchange", "process": "A model of a step in thermal atomic layer etching. Materials and reagents are varied systematically, so this pair needn't be a known or workable etch.", "surface": "SnF₄(001). The reacting atom is one of the top Sn atoms, chosen for its low coordination. It starts with 6 F as neighbours, of which 2 F are terminal.", "notation": "Each energy is that of its equation's right side less the left, so it's negative where energy is released. What isn't in square brackets is a gas. tfac is trifluoroacetylacetonate.", "series": [{"series": "On fluorides and fluorinated surfaces, a metal atom takes 1 tfac in exchange for the surface's halide", "what_changes": "the surface", "here": "SnF₄(001)"}, {"series": "On SnF₄(001), one Sn atom takes 1 of an anionic ligand in exchange for the surface's halide", "what_changes": "the ligand", "here": "tfac"}, {"series": "On SnF₄(001), one Sn atom takes one tfac after another", "what_changes": "their number", "here": 1}], "method": {"slab": "The slab was cut from the crystal, at r²SCAN+rVV10's lattice, as a stoichiometric and nonpolar one whose ending the learned potential PET-MAD chose. Both its sides were relaxed in r²SCAN+rVV10 before its lowest atoms were held. For this record DFT relaxed all but the 40 held atoms of the slab's 150 (Sn₃₀F₁₂₀), in a periodic cell of 12.84 by 12.84 Å at 90° (1.65 nm²) that is 30 Å high.", "dft": "Plane-wave PAW DFT in our DFT code, with a cutoff of 570 eV (around which the plane waves fade out), the Γ point alone, Gaussian smearing of 0.02 eV and a dipole correction. Each gas is one molecule in a box, at the same cutoff. Structures were converged on r²SCAN+rVV10's own forces, to 0.03 eV/Å unless a doubt says otherwise, by our optimiser, in which a learned potential only chooses the next point. Each energy is then a single point with a search for lower electronic states, magnetic ones included. The values in HSE06-D3(BJ), rev-vdW-DF2, RPBE and ωB97M-V are such single points on r²SCAN+rVV10's structures, and not those methods' own minima or saddles. RPBE has no dispersion term, so can put a state that dispersion binds, as it does a large adsorbed molecule, far too high.", "search": "Each changed surface was searched with the potential PET-MAD-S 1.6, learned from r²SCAN without spin, with D3(BJ) added, in 192 to 480 relaxations from random starts, short hot dynamics, ligands placed anew and hops of anions. Only forms in which every ligand is whole and bonded to the reacting atom, and no other metal atom has moved by over 1.6 Å, were counted. Those counts include a deeper search, from new starts and with more moves of anions, for the surface without its Sn atom and 4 F. The vacancy was also searched without the limit on moves, which gained 0.1 eV at most. Molecules' shapes and spins were searched with the learned potential OrbMol-v2. DFT relaxed the lowest one or few of each, and its own lowest is given. A lower form may exist.", "crystal": "The bulk crystal is SnF₄ in the space group I4/mmm, relaxed in r²SCAN+rVV10, with a 6×6×7 mesh of k-points."}, "known_errors": ["This sort missed our check against the temperatures at which chlorosilanes and TiCl₄ begin to etch fluoride powders, which tests only an order. Over 17 cases, the energy of an atom's whole removal from one flat face in r²SCAN+rVV10 put 28 of 38 like pairs (74%) in the measured order, where the mark was 75% and chance gives 50%. Those cases rest on seven slabs, and no other ligand or sort of surface was tested.", "A search with twice the effort and another seed led DFT to a form of one of the changed surfaces over 0.1 eV lower in 11 of 46 repeated cases (by up to 1.33 eV). Those repeats were made without any deeper search. On halides, slabs with 1.5 to 2.1 times the atoms changed 12 cases' energies by 0.076 eV on average (2.1% of their mean size), and by at most 0.22. VASP, on the same structures and where it found the same total moments, changed 26 cases' energies by 0.035 eV on average (1.3% of their mean size), and by at most 0.18. A finer k-mesh changed 24 cases' energies by 0.007 eV on average (0.2% of their mean size), and by at most 0.08.", "With two or more ligands on the atom, one search alone can miss a far lower form. ", "Molecules and crystals passed our check of the changes between like cases, against measured or tabulated enthalpies, which include the vibrations that these energies lack. r²SCAN+rVV10's mean errors, with their shares of the enthalpies' mean size, were 0.17 eV (5%) for 19 sublimations of halides, 0.10 eV (9%) for 13 gaseous dimers and adducts, 0.31 eV (33%) for 9 gas reactions that each exchange two to four F for Cl (half of it from InF₃ alone) and 0.33 eV (35%) for 4 reactions that form gaseous acetylacetonates. In the first two groups its values mostly lie above the enthalpies. On r²SCAN+rVV10's structures the four shares were 4, 8, 50 and 52% in HSE06-D3(BJ); 11, 10, 39 and 46% in rev-vdW-DF2; 43, 42, 41 and 53% in RPBE; 4, 5, 35 and 24% in ωB97M-V.", "Energies are electronic ones, extrapolated to no smearing, with no zero-point, thermal or entropy terms and no spin–orbit coupling. They hold for this slab and coverage, and the slab's size wasn't varied for this case.", "These are differences between minima. No barrier was calculated, nor any decomposition of the ligands, and each gas is the one written molecule, though some would condense or form larger ones."], "values": [{"quantity": "energy to take up the last ligand from its acid", "definition": "[the starting surface] + Htfac → [the surface with 1 tfac on its Sn atom and 1 F fewer] + HF", "eV": {"r²SCAN+rVV10": -0.28, "HSE06-D3(BJ)": -0.18, "rev-vdW-DF2": -0.19, "RPBE": 0.57, "ωB97M-V": -0.35}, "agreement": "The 4 methods with dispersion agree on the sign, and span 0.17 eV, or 61% of r²SCAN+rVV10's value. RPBE, without dispersion, has the opposite sign to r²SCAN+rVV10."}, {"quantity": "energy for the atom to leave with its ligands", "definition": "[the surface with 1 tfac on its Sn atom and 1 F fewer] → [the surface without its Sn atom and 4 F] + SnF₃(tfac)", "eV": {"r²SCAN+rVV10": 4.51, "HSE06-D3(BJ)": 3.93, "rev-vdW-DF2": 3.28, "RPBE": 0.94, "ωB97M-V": 4.3}, "agreement": "The 4 methods with dispersion agree on the sign, and span 1.23 eV, or 27% of r²SCAN+rVV10's value. RPBE, without dispersion, has the same sign as r²SCAN+rVV10."}, {"quantity": "energy for the atom to leave as its plain halide", "definition": "[the starting surface] → [the surface without its Sn atom and 4 F] + SnF₄", "eV": {"r²SCAN+rVV10": 4.56, "HSE06-D3(BJ)": 4.04, "rev-vdW-DF2": 3.28, "RPBE": 1.47, "ωB97M-V": 4.3}, "agreement": "The 4 methods with dispersion agree on the sign, and span 1.28 eV, or 28% of r²SCAN+rVV10's value. RPBE, without dispersion, has the same sign as r²SCAN+rVV10."}, {"quantity": "energy of the whole removal from this site", "definition": "[the starting surface] + Htfac → [the surface without its Sn atom and 4 F] + SnF₃(tfac) + HF", "eV": {"r²SCAN+rVV10": 4.23, "HSE06-D3(BJ)": 3.76, "rev-vdW-DF2": 3.09, "RPBE": 1.51, "ωB97M-V": 3.95}, "agreement": "The 4 methods with dispersion agree on the sign, and span 1.14 eV, or 27% of r²SCAN+rVV10's value. RPBE, without dispersion, has the same sign as r²SCAN+rVV10."}, {"quantity": "energy of the whole removal from the bulk crystal", "definition": "[one Sn atom's share of the bulk crystal] + Htfac → SnF₃(tfac) + HF", "eV": {"r²SCAN+rVV10": 1.8, "HSE06-D3(BJ)": 1.46, "rev-vdW-DF2": 1.28, "RPBE": 0.33, "ωB97M-V": 1.62}, "agreement": "The 4 methods with dispersion agree on the sign, and span 0.52 eV, or 29% of r²SCAN+rVV10's value. RPBE, without dispersion, has the same sign as r²SCAN+rVV10."}], "states": {"about": "All of these are r²SCAN+rVV10's, unless a key names another method. An atom's number is its place in the cell, and a bonded neighbour is any atom within about 1.3 times the sum of the covalent radii. A slab's gap and edges are those of the whole thin slab at its k-points, surface states and underside included, so they aren't the material's own. Where a molecule has no bound empty level, its LUMO is a state of its box. The dipole is the whole cell's, and is positive where its positive end is on top. Numbers differ from state to state. Positions are those of the reacting atom, its ligands and their bonded neighbours, or of the atoms around a vacancy, with the vacuum along +z.", "each": [{"state": "the starting surface", "formula": "Sn₃₀F₁₂₀", "bonded_neighbours_Å": {"Sn13": "F79 1.87, F80 1.89, F78 2.03, F83 2.03, F117 2.03, F92 2.03"}, "bonds_that_tie_it_to_the_surface_Å": {"Sn13": [2.03, 2.03, 2.03, 2.03]}, "bader_charges_e": {"Sn13": 2.87}, "gap_eV": {"r²SCAN+rVV10": 4.47, "HSE06-D3(BJ)": 5.94}, "band_edges_from_the_vacuum_eV": {"r²SCAN+rVV10": {"highest_filled": -11.32, "lowest_empty": -6.85}, "HSE06-D3(BJ)": {"highest_filled": -12.55, "lowest_empty": -6.61}}, "dipole_e_Å": 0.0, "positions_Å": "Sn13 6.42 0.00 15.54; F78 7.06 1.93 15.56; F79 6.42 0.00 17.41; F80 6.42 0.00 13.65; F83 8.35 -0.64 15.56; F92 5.78 -1.93 15.56; F117 4.49 0.64 15.56"}, {"state": "the surface with 1 tfac on its Sn atom and 1 F fewer", "formula": "Sn₃₀C₅H₄O₂F₁₂₂", "other_starts_relaxed_by_dft_lie_higher_by_eV": [0.0, 0.22, 0.48], "bonded_neighbours_Å": {"Sn13": "F80 1.91, F78 2.10, F116 2.10, F79 2.10, F83 2.11, O150 2.05, O159 2.09"}, "bonds_that_tie_it_to_the_surface_Å": {"Sn13": [2.1, 2.1, 2.1, 2.11]}, "ligands'_bonds_to_metal_atoms_Å": ["tfac: O150–Sn13 2.05, O159–Sn13 2.09"], "rise_from_its_starting_place_Å": 0.25, "bader_charges_e": {"Sn13": 2.8, "O150": -1.19, "O159": -1.21, "sum over the ligands": -0.52}, "gap_eV": {"r²SCAN+rVV10": 2.15, "HSE06-D3(BJ)": 2.94}, "band_edges_from_the_vacuum_eV": {"r²SCAN+rVV10": {"highest_filled": -7.94, "lowest_empty": -5.8}, "HSE06-D3(BJ)": {"highest_filled": -8.49, "lowest_empty": -5.54}}, "dipole_e_Å": 0.97, "positions_Å": "Sn13 6.38 0.08 15.79; F78 7.44 1.86 15.51; F79 5.74 -1.89 15.47; F80 6.32 0.14 13.89; F83 8.33 -0.58 15.37; F116 4.31 0.27 15.51; O150 6.98 -0.95 17.46; C151 6.96 -0.59 18.69; C152 7.66 -1.58 19.62; F153 7.95 -2.72 19.01; F154 6.88 -1.85 20.68; F155 8.80 -1.04 20.08; C156 6.41 0.55 19.23; C157 5.76 1.53 18.46; C158 5.13 2.71 19.09; O159 5.65 1.47 17.18; H160 6.47 0.68 20.30; H161 5.19 2.66 20.18; H162 4.09 2.78 18.77; H163 5.64 3.61 18.74"}, {"state": "Htfac", "formula": "C₅H₅O₂F₃", "bonded_neighbours_Å": {"H1": "O11 1.02"}, "bader_charges_e": {"H1": 0.65, "O11": -1.19}}, {"state": "HF", "formula": "HF", "bonded_neighbours_Å": {"H1": "F2 0.92"}, "bader_charges_e": {"H1": 0.72, "F2": -0.72}}, {"state": "the surface without its Sn atom and 4 F", "formula": "Sn₂₉F₁₁₆", "other_starts_relaxed_by_dft_lie_higher_by_eV": [0.0, 0.07, 0.16], "bonded_neighbours_Å": {"F82": "Sn4 1.90", "F78": "Sn21 1.90", "F77": "Sn10 1.86", "F79": "Sn20 1.90", "Sn21": "F113 1.88, F78 1.90, F114 1.92, F123 2.08, F112 2.10, F143 2.13", "Sn15": "F92 1.86, F93 1.88, F102 2.00, F124 2.01, F91 2.04", "Sn10": "F77 1.86, F70 1.88, F67 2.00, F68 2.01, F69 2.04", "Sn20": "F105 1.89, F79 1.90, F111 2.02, F75 2.03, F99 2.04, F110 2.04"}, "gap_eV": {"r²SCAN+rVV10": 3.42, "HSE06-D3(BJ)": 4.88}, "dipole_e_Å": 0.05, "positions_Å": "Sn10 7.72 16.62 15.20; Sn15 5.11 9.08 15.18; Sn20 5.14 15.41 11.73; Sn21 2.71 14.12 15.61; F77 7.22 15.30 16.40; F78 4.50 13.52 15.63; F79 5.30 15.49 13.62; F82 8.34 12.18 15.63"}, {"state": "SnF₃(tfac)", "formula": "SnC₅H₄O₂F₆", "other_starts_relaxed_by_dft_lie_higher_by_eV": [0.0], "bonded_neighbours_Å": {"Sn1": "F2 1.90, F3 1.90, F4 1.90, O5 2.05, O14 2.10"}, "bader_charges_e": {"Sn1": 2.71, "F2": -0.7, "F3": -0.71, "F4": -0.7, "O5": -1.2, "O14": -1.21}, "homo_lumo_gap_eV": {"r²SCAN+rVV10": 3.78, "HSE06-D3(BJ)": 4.64}, "positions_Å": "Sn1 10.83 8.24 10.53; F2 10.68 7.46 12.25; F3 11.75 9.88 10.27; F4 12.16 7.08 9.84; O5 9.61 7.60 9.00; C6 8.42 7.99 8.72; C7 7.89 7.30 7.46; F8 8.68 7.57 6.42; F9 6.65 7.69 7.15; F10 7.87 5.97 7.64; C11 7.63 8.90 9.38; C12 8.05 9.58 10.55; C13 7.14 10.56 11.20; O14 9.18 9.41 11.10; H15 6.65 9.11 8.99; H16 7.52 11.57 10.99; H17 7.18 10.43 12.29; H18 6.12 10.49 10.85"}, {"state": "SnF₄", "formula": "SnF₄", "bonded_neighbours_Å": {"Sn1": "F5 1.88, F4 1.88, F2 1.88, F3 1.88"}, "bader_charges_e": {"Sn1": 2.72, "F5": -0.68}}]}, "run_times": ["r²SCAN+rVV10 relaxation in our DFT code, with the learned potential PET-MAD choosing the steps, 14 runs (145 to 163 atoms): 55 to 787 s each on 16 vCPUs (AMD EPYC, Intel Xeon).", "r²SCAN+rVV10 single point in our DFT code, with a search for lower electronic states, 14 runs (145 to 163 atoms): 74 to 444 s each on 16 vCPUs (AMD EPYC, AMD EPYC 9755, Intel Xeon, Intel Xeon 6975P-C).", "search for low forms with the learned potential PET-MAD and D3(BJ), 5 runs (145 to 163 atoms): 1,946 to 8,498 s each on 16 vCPUs (AMD EPYC, Intel Xeon).", "search for low forms with the learned potential PET-MAD and D3(BJ) (150 atoms): 3,029 s on 32 vCPUs (AMD EPYC).", "rev-vdW-DF2 single point in our DFT code, with a search for lower electronic states, 4 runs (145 to 163 atoms): 54 to 79 s each on 16 vCPUs (AMD EPYC).", "RPBE single point in our DFT code, with a search for lower electronic states, 4 runs (145 to 163 atoms): 41 to 113 s each on 16 vCPUs (AMD EPYC, Intel Xeon).", "HSE06-D3(BJ) single point in our DFT code, with a search for lower electronic states, 2 runs (145 to 150 atoms): 19 to 20 s each on one H200.", "ωB97M-V single point in our DFT code, with a search for lower electronic states, 2 runs (145 to 150 atoms): 34 to 40 s each on one H200.", "HSE06-D3(BJ) single point in our DFT code, with a search for lower electronic states (163 atoms): 21 s on one H100.", "ωB97M-V single point in our DFT code, with a search for lower electronic states (163 atoms): 54 s on one H100.", "search for a molecule's low forms with the learned potential OrbMol-v2, 4 runs (2 to 18 atoms): 13 to 101 s each on 8 vCPUs (AMD EPYC).", "r²SCAN+rVV10 relaxation of a molecule in our DFT code, with the learned potential OrbMol-v2 choosing the steps, 5 runs (2 to 18 atoms): 12 to 141 s each on 16 vCPUs (AMD EPYC, Intel Xeon).", "r²SCAN+rVV10 single point of a molecule in our DFT code, with a search for lower electronic states, 3 runs (15 to 18 atoms): 43 to 76 s each on 16 vCPUs (AMD EPYC, Intel Xeon).", "rev-vdW-DF2 single point of a molecule in our DFT code, with a search for lower electronic states, 2 runs (15 to 18 atoms): 20 to 61 s each on 16 vCPUs (AMD EPYC, Intel Xeon 6975P-C).", "RPBE single point of a molecule in our DFT code, with a search for lower electronic states, 2 runs (15 to 18 atoms): 10 to 16 s each on 16 vCPUs (AMD EPYC).", "HSE06-D3(BJ) single point of a molecule in our DFT code, with a search for lower electronic states, 2 runs (5 to 15 atoms): 10 to 19 s each on one H200.", "ωB97M-V single point of a molecule in our DFT code, with a search for lower electronic states, 2 runs (5 to 15 atoms): 13 to 22 s each on one H200.", "r²SCAN+rVV10 single point of a molecule in our DFT code, with a search for lower electronic states, 2 runs (2 to 5 atoms): 32 to 35 s each on 8 vCPUs (AMD EPYC).", "rev-vdW-DF2 single point of a molecule in our DFT code, with a search for lower electronic states, 2 runs (2 to 5 atoms): 18 to 20 s each on 8 vCPUs (AMD EPYC).", "RPBE single point of a molecule in our DFT code, with a search for lower electronic states, 2 runs (2 to 5 atoms): 9 to 10 s each on 8 vCPUs (AMD EPYC).", "HSE06-D3(BJ) single point of a molecule in our DFT code, with a search for lower electronic states (2 atoms): 19 s on 8 vCPUs (AMD EPYC).", "ωB97M-V single point of a molecule in our DFT code, with a search for lower electronic states (2 atoms): 66 s on 8 vCPUs (AMD EPYC).", "HSE06-D3(BJ) single point of a molecule in our DFT code, with a search for lower electronic states (18 atoms): 12 s on one H100.", "ωB97M-V single point of a molecule in our DFT code, with a search for lower electronic states (18 atoms): 24 s on one H100.", "HSE06-D3(BJ) single point in our DFT code, with a search for lower electronic states (145 atoms): 587 s on 16 vCPUs (Intel Xeon 6975P-C).", "ωB97M-V single point in our DFT code, with a search for lower electronic states (145 atoms): 1,337 s on 16 vCPUs (AMD EPYC).", "r²SCAN+rVV10 single point of the bulk crystal in our DFT code, with a search for lower electronic states (5 atoms): 7 s on 16 vCPUs (AMD EPYC).", "rev-vdW-DF2 single point of the bulk crystal in our DFT code, with a search for lower electronic states (5 atoms): 5 s on 16 vCPUs (AMD EPYC).", "RPBE single point of the bulk crystal in our DFT code, with a search for lower electronic states (5 atoms): 6 s on 16 vCPUs (AMD EPYC).", "HSE06-D3(BJ) single point of the bulk crystal in our DFT code, with a search for lower electronic states (5 atoms): 16 s on one H200.", "ωB97M-V single point of the bulk crystal in our DFT code, with a search for lower electronic states (5 atoms): 18 s on one H100."]}